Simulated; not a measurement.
{"formula": "CaZnSiO4", "space_group": "Cmcm", "property": "effective masses", "method": {"name": "r²SCAN without spin–orbit coupling or phonons, as the bare bands' conductivity masses, averaged over each edge's carriers at 300 K", "program": "The DFT code and BoltzTraP2 26.3.1", "known_error": "We have no test on bands as narrow as its holes', whose masses depend strongly on the functional, and whose real carriers often hop as small polarons, while in our tests the electrons' masses of 12 semiconductors were 8% off HSE06's."}, "notes": ["A carrier's mass is the harmonic mean over directions.", "The distance to the next band is the least at one k-point, among the states within 0.1 eV of the edge.", "Coordinates of k are in the reciprocal axes of the conventional cell.", "The remaining notes are on the crystal's structure and ground state.", "The gap in r²SCAN is typically 20 to 30% too narrow, by our tests."], "structure": {"cell": {"a": 5.976, "b": 9.013, "c": 6.248}, "sites": [["Ca", "4a", 0, 0, 0], ["Zn", "4c", 0, 0.3412, 0.25], ["Si", "4c", 0, 0.6389, 0.25], ["O", "8f", 0, 0.2577, 0.5357], ["O", "8g", 0.2147, 0.5234, 0.25]], "relaxed_in": "r²SCAN", "starting_structure": "a calculated one from the Alexandria database"}, "values": {"electron_mass_mₑ": 0.41, "electron_masses_by_direction_mₑ": {"along c": 0.32, "along b": 0.45, "along a": 0.51}, "electron_density_of_states_mass_mₑ": 0.41, "effective_density_of_conduction_states_at_300_K_per_cm3": 6.6e+18, "conduction_bottom_at": "Γ", "distance_to_the_next_conduction_band_eV": 2.39, "hole_mass_mₑ": 3.7, "hole_masses_by_direction_mₑ": {"along a": 2.2, "along c": 3.1, "along b": 42}, "hole_density_of_states_mass_mₑ": 6.1, "effective_density_of_valence_states_at_300_K_per_cm3": 3.8e+20, "valence_top_at": "zone-boundary point k = (0, 1, 0)", "distance_to_the_next_valence_band_eV": 0.21}, "ground_state": {"method": "r²SCAN", "program": "dft", "energy_above_hull_meV_per_atom": 54, "magnetic_order": "none"}, "run_times": {"this_property": ["r²SCAN single point with band energies, 3 runs (14 atoms, 60 k-points): from 9 s (bands at 1 k-point) to 20 s (bands at 88 k-points) on 4 vCPUs (AMD EPYC), summing to 43 s.", "r²SCAN single point with band energies, 4 runs (14 atoms, 60 k-points): from 11 s (bands at 188 k-points) to 18 s (bands at 320 k-points) on 16 vCPUs (AMD EPYC), summing to 55 s.", "BoltzTraP2, band interpolation and Boltzmann transport (14 atoms, 5 bands, 566 irreducible k-points): 24 s on 4 vCPUs (AMD EPYC).", "Together these used 19 vCPU-minutes."]}}